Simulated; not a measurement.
{"formula": "Mn4FeGe3", "space_group": "P-31m", "property": "electric field gradients and quadrupole couplings", "method": {"name": "r²SCAN", "program": "dft", "known_error": "In our tests on 74 crystals, none a known magnet or with a U, 83 quadrupole couplings lay typically 10% from the measured ones, but small ones can be far off, and in four salts with nearly degenerate d orbitals Fe's Mössbauer splittings were mostly 1.6 to 3 times too large."}, "notes": ["The gradients are for atoms at rest. Vzz is the tensor's principal value of largest size. A coupling is the size of eQVzz/h, for the isotope's tabulated quadrupole moment Q (Stone, IAEA, INDC(NDS)-0833, 2021). A site's number counts its element's sites in the structure's order.", "The gradients are those of the magnetic state, whose order, uneven filling of the orbitals or slight distortion can give a site a gradient or an asymmetry that the structure's symmetry forbids. Where it makes a site's atoms differ, the largest is given. An NQR line leaves out the hyperfine field of that order, which would split it.", "The remaining notes are on the crystal's structure and ground state.", "r²SCAN can give a metal moments that are too large, or that the real one lacks, and can choose the wrong order.", "r²SCAN's large moments on Mn made several metals' volumes over 5% too large in our tests."], "caution": "Some of these results are doubtful; see the notes after them.", "values": {"sites": {"Mn1": {"Vzz_1e21_V_per_m2": -4.33, "asymmetry": 0.0, "Vzz_axis": "along c (towards a neighbouring Fe)", "isotope": "55Mn", "quadrupole_coupling_size_MHz": 34.5, "highest_NQR_line_MHz": 10.4}, "Mn2": {"Vzz_1e21_V_per_m2": -1.88, "asymmetry": 0.69, "Vzz_axis": "at right angles to c (towards a neighbouring Ge)", "isotope": "55Mn", "quadrupole_coupling_size_MHz": 15.0, "highest_NQR_line_MHz": 4.18}, "Fe": {"Vzz_1e21_V_per_m2": -3.37, "asymmetry": 0.0}, "Ge": {"Vzz_1e21_V_per_m2": 8.18, "asymmetry": 0.4, "isotope": "73Ge", "quadrupole_coupling_size_MHz": 38.8, "highest_NQR_line_MHz": 6.38}}}, "structure": {"cell": {"a": 7.196, "c": 4.946}, "sites": [["Mn", "2c", "1/3", "2/3", 0], ["Mn", "6k", 0.2422, 0, 0.2501], ["Fe", "2d", "1/3", "2/3", 0.5], ["Ge", "6k", 0.3939, 0, 0.7448]], "relaxed_in": "r²SCAN", "starting_structure": "a calculated one from the Materials Project"}, "ground_state": {"method": "r²SCAN", "program": "dft", "energy_above_hull_meV_per_atom": 0, "magnetic_order": "ferromagnetic"}, "notes_on_the_results": {"notes": ["By Löwdin's projections, Mn1's d orbitals hold 5.86 electrons, and dxy + dx²−y² − (dxz + dyz)/2 − dz² is −0.03, with z along the axis of Vzz; Mn2's d orbitals hold 5.73 electrons, and dxy + dx²−y² − (dxz + dyz)/2 − dz² is −0.07, with z along the axis of Vzz. These counts move charge from anions to cations, so they compare only between sites with like neighbours, and to about 0.03 electron. A positive imbalance makes Vzz more positive, but uneven p orbitals, which aren't counted, often outweigh it.", "At Fe and Ge, a coarser mesh of k-points may change the gradient by up to a quarter, or by 0.04 × 10²¹ V/m² where it is small."]}, "run_times": {"this_property": ["r²SCAN single point with electric field gradients, 2 runs (16 atoms, spin-polarised): 61 s (490 k-points) and 94 s (1,053 k-points) on 16 vCPUs (AMD EPYC).", "r²SCAN single point (16 atoms, 490 k-points, spin-polarised): 64 s on 16 vCPUs (AMD EPYC).", "Together these used 58 vCPU-minutes."]}}